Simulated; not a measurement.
{"formula": "Tb2Sn2O7", "space_group": "Fd-3m", "property": "surface energy and band edges", "of": {"face": "(2 1 0)", "terminations": ["3 O, with O at 0.18 Å beneath it as cut", "O, with O at 0.18 Å and Tb2Sn2 at 0.41 Å beneath it as cut"]}, "method": {"name": "r²SCAN on a slab", "program": "our DFT code"}, "notes": ["The cut parts a slightly buckled plane of atoms, and a face that ends in the whole plane can have very different values.", "The cut breaks 14.8 Tb–O (2.26 to 2.50 Å) and 8.2 Sn–O (2.05 Å) bonds per nm², for the two new faces together.", "The slab's two sides differ, so its energy and stress are their means, and any pair of numbers is in the order of the terminations.", "The slab is bare and stoichiometric. A learned potential (PET-OMat) chose its cut.", "The values leave out spin–orbit coupling.", "The remaining notes are on the crystal's structure and ground state.", "Tb is calculated as trivalent, with its 4f electrons held in the core, so their moment and levels are left out. Its PAW file is pslibrary's, regenerated with an added f projector that was set by agreement with VASP.", "Tb's filled 4f level can really lie above the anions' bands, and narrow the gap greatly.", "The gap in r²SCAN is usually too narrow, unless a real 4f level lies inside it.", "The ground state's values with spin–orbit coupling are our DFT code's without it, plus the changes that VASP finds in r²SCAN, since our DFT code can't add it with our PAW files that hold 4f electrons in the core."], "caution": "Some of these results are doubtful; see the notes after them.", "values": {"mean_surface_energy_J_per_m2": null, "ionisation_energy_eV": null, "electron_affinity_eV": null}, "structure": {"origin_choice": 2, "cell": {"a": 10.417}, "sites": [["Tb", "16c", 0, 0, 0], ["Sn", "16d", 0.5, 0.5, 0.5], ["O", "8a", 0.125, 0.125, 0.125], ["O", "48f", 0.4128, 0.125, 0.125]], "relaxed_in": "r²SCAN", "starting_structure": "a calculated one from the Materials Project", "slab": {"atoms": 176, "thickness_A": 18.6, "surface_cell": {"a": 10.42, "b": 12.76, "gamma": 114.1}}}, "ground_state": {"method": "r²SCAN", "program": "our DFT code", "energy_above_hull_meV_per_atom": 0, "magnetic_order_without_4f_moments": "none"}, "notes_on_the_results": {"notes": ["As cut, the slab has an electric field inside, from a polar cut or from charge that passes between its sides, and it wasn't relaxed. Another termination of this face needn't have one. Such a field tilts a slab's levels, and makes its energy depend on its thickness. So its figures are unreliable, and none is given as a value."], "on_the_method": {"known_error": "None applies, since it gives no value."}}, "run_times": {"this_property": ["The learned potential PET-OMat, first guess at the structure, which DFT may not use (22 atoms): 12 s on 4 vCPUs (AMD EPYC).", "The learned potential PET-OMat, screening and relaxations of candidate slabs, 6 runs: from 64 s (at most 128 atoms, 1 face) to 4.2 min (at most 128 atoms, 7 faces) on 16 vCPUs, summing to 15 min.", "Our DFT code, r²SCAN single point, 25 runs: from 17 s (66 atoms, 6 k-points, cell with vacuum) to 25 min (176 atoms, 32 k-points, cell with vacuum) on 16 vCPUs, summing to 2.0 h.", "Our DFT code, r²SCAN single point, 4 runs: from 11 s (22 atoms, 36 k-points) to 24 s (44 atoms, 24 k-points) on 4 vCPUs (AMD EPYC), summing to 72 s.", "Our DFT code, r²SCAN single point, 2 runs (22 atoms): 19 s (42 k-points) and 7.2 min (896 k-points) on 4 vCPUs (Intel Xeon).", "Our DFT code, r²SCAN relaxation in a fixed cell, 3 runs (cell with vacuum): from 41 s (66 atoms, 6 k-points, 5 steps) to 2.3 min (110 atoms, 20 k-points, 7 steps) on 16 vCPUs (AMD EPYC), summing to 3.9 min.", "Our DFT code, HSE06 single point, 2 runs: 18 s (22 atoms, 16 k-points) and 2.0 h (66 atoms, 6 k-points, cell with vacuum) on 16 vCPUs (AMD EPYC).", "Our DFT code, r²SCAN single point with band energies, 2 runs (22 atoms, bands at 1 k-point): 6 s (16 k-points) and 6 s (3×3×3 k-mesh) on 4 vCPUs (AMD EPYC).", "Together these used 71 vCPU-hours.", "These runs were for 8 cuts of its faces together."]}}